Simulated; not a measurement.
{"formula": "HSO3F", "space_group": "P2_12_12_1", "property": "effective masses", "method": {"name": "r²SCAN+rVV10 without spin–orbit coupling or phonons, as the bare bands' conductivity masses, averaged over each edge's carriers at 300 K", "program": "The DFT code and BoltzTraP2 26.3.1"}, "notes": ["A carrier's mass is the harmonic mean over directions.", "The distance to the next band is the least at one k-point, among the states within 0.1 eV of the edge.", "Values are capped at 50 mₑ. A heavier mass is only rough, and the interpolation's noise can make it far too light.", "The remaining notes are on the crystal's structure and ground state.", "In a crystal of molecules, the gap in r²SCAN+rVV10 was typically 35 to 45% narrower than by G₀W₀ in our tests."], "caution": "Some of these results are doubtful; see the notes after them.", "structure": {"cell": {"a": 4.711, "b": 6.502, "c": 9.27}, "sites": [["H", "4a", 0.2068, 0.0633, 0.2979], ["S", "4a", 0.1614, 0.026, 0.5894], ["O", "4a", 0.2102, 0.9408, 0.4494], ["O", "4a", 0.2192, 0.1263, 0.1989], ["O", "4a", 0.2306, 0.2334, 0.6208], ["F", "4a", 0.1624, 0.5028, 0.8823]], "relaxed_in": "r²SCAN+rVV10", "starting_structure": "a measured one from the Crystallography Open Database"}, "values": {"electron_mass_mₑ": 0.63, "electron_masses_by_direction_mₑ": {"along c": 0.59, "along a": 0.61, "along b": 0.68}, "electron_density_of_states_mass_mₑ": 0.62, "effective_density_of_conduction_states_at_300_K_per_cm3": 1.2e+19, "conduction_bottom_at": "Γ", "distance_to_the_next_conduction_band_eV": 1.28, "hole_mass_mₑ": 5.4, "hole_masses_by_direction_mₑ": {"along c": 1.9, "along b": "over 50", "along a": "over 50"}, "hole_density_of_states_mass_mₑ": 15, "effective_density_of_valence_states_at_300_K_per_cm3": 1.5e+21, "valence_top_at": "Γ", "distance_to_the_next_valence_band_eV": 0.0}, "ground_state": {"method": "r²SCAN+rVV10", "program": "dft", "energy_above_hull_meV_per_atom": 0, "magnetic_order": "none"}, "notes_on_the_results": {"notes": ["Holes, whose edge lies at Γ: 1.85 mₑ along c, 110 along b and 180 along a, with a harmonic mean of 5.41. Their density-of-states mass, with all bands and valleys, is 15.2 mₑ. At the edge's own wavevector, the next band lies 0.05 eV lower. Among the states within 0.1 eV of the edge, that vertical distance falls to zero.", "The remaining notes are on the crystal's structure and ground state.", "Its volume ends 7% smaller than in the measured structure from which it began. The calculation leaves out thermal and zero-point expansion."], "on_the_method": {"known_error": "We have no test on crystals of molecules or on bands as narrow as its holes', whose masses depend strongly on the functional, and whose real carriers often hop as small polarons."}}, "run_times": {"this_property": ["r²SCAN+rVV10 single point with band energies, 5 runs (24 atoms, 36 k-points): from 8 s (bands at 45 k-points) to 36 s (bands at 320 k-points) on 16 vCPUs (AMD EPYC), summing to 1.7 min.", "BoltzTraP2, band interpolation and Boltzmann transport (24 atoms, 7 bands, 519 irreducible k-points): 5 s on 4 vCPUs (AMD EPYC).", "Together these used 27 vCPU-minutes."]}}